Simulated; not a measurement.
{"formula": "FeTi5(PO4)6", "space_group": "P1", "property": "refractive index and optical absorption", "method": {"name": "r²SCAN+U by independent particles, moved to HSE06's gap, without excitons, local fields, phonons or spin–orbit coupling", "program": "dft", "known_error": "We have no test on magnets, and in our tests on 54 other crystals with direct gaps over 1.2 eV, it missed the refractive index measured below the gap by 3% on average."}, "notes": ["In a magnet one shift for all transitions is crude, and those within an ion's own shell, which colour many such crystals, are missing.", "HSE06 can hold up moments and open a false gap in a compound that is really a metal, as many with one d electron or a mixed valence are.", "The onsets share the error of HSE06's gap. In our tests on 44 magnetic insulators of 3d metals, HSE06 missed the measured gap, mostly an edge of absorption, by 0.7 eV on average, and was usually too wide.", "The remaining notes are on the crystal's structure and ground state.", "In our tests on oxides, the gap in r²SCAN with a U missed measured ones by 0.5 eV on average, and was about as often too wide as too narrow.", "r²SCAN+U can choose the wrong magnetic order, or give one to a crystal that really has none.", "With a U, an order of the d orbitals can distort a crystal far more than it really does."], "caution": "Some of these results are doubtful; see the notes after them.", "structure": {"cell": {"a": 8.395, "b": 8.453, "c": 8.456, "alpha": 61.64, "beta": 61.94, "gamma": 62.02}, "sites": [["Fe", "1a", 0, 0, 0], ["Ti", "1a", 0.142, 0.1471, 0.1423], ["Ti", "1a", 0.2863, 0.2923, 0.286], ["Ti", "1a", 0.4997, 0.5022, 0.4996], ["Ti", "1a", 0.6452, 0.6496, 0.644], ["Ti", "1a", 0.79, 0.7949, 0.7888], ["P", "1a", 0.0995, 0.6917, 0.3959], ["P", "1a", 0.1944, 0.6043, 0.8933], ["P", "1a", 0.3955, 0.1023, 0.6894], ["P", "1a", 0.5987, 0.8987, 0.191], ["P", "1a", 0.69, 0.4014, 0.1001], ["P", "1a", 0.895, 0.1972, 0.5988], ["O", "1a", 0.032, 0.6619, 0.8203], ["O", "1a", 0.049, 0.2025, 0.4003], ["O", "1a", 0.1039, 0.8852, 0.2426], ["O", "1a", 0.1298, 0.5394, 0.3291], ["O", "1a", 0.1744, 0.7504, 0.9582], ["O", "1a", 0.1951, 0.407, 0.049], ["O", "1a", 0.2444, 0.0998, 0.8847], ["O", "1a", 0.2554, 0.6276, 0.4796], ["O", "1a", 0.3287, 0.1349, 0.5354], ["O", "1a", 0.3921, 0.5738, 0.7357], ["O", "1a", 0.3993, 0.0534, 0.193], ["O", "1a", 0.4767, 0.2592, 0.6283], ["O", "1a", 0.539, 0.3309, 0.1306], ["O", "1a", 0.5529, 0.9057, 0.7124], ["O", "1a", 0.5681, 0.7408, 0.3872], ["O", "1a", 0.6258, 0.4817, 0.2567], ["O", "1a", 0.6557, 0.8284, 0.0285], ["O", "1a", 0.7149, 0.5572, 0.9032], ["O", "1a", 0.7375, 0.3943, 0.5686], ["O", "1a", 0.7456, 0.9657, 0.1699], ["O", "1a", 0.8225, 0.0357, 0.6529], ["O", "1a", 0.887, 0.2509, 0.1031], ["O", "1a", 0.9014, 0.7162, 0.5519], ["O", "1a", 0.9604, 0.173, 0.7473]], "relaxed_in": "r²SCAN+U (U = 2.5 eV on Fe and 1.4 eV on Ti)", "starting_structure": "a calculated one from the Alexandria database"}, "values": {"refractive_index_at_long_wavelengths": 2.0, "electronic_permittivity": 4.02, "refractive_index_at_589_nm": 1.61, "refractive_index_at_589_nm_by_polarisation": {"at 33° from c": 1.17, "at 54° from b": 1.78, "at 58° from a": 1.8}, "birefringence_at_long_wavelengths": 0.453, "birefringence_at_589_nm": 0.629, "abbe_number": null, "onset_of_direct_absorption_at_1_per_μm_eV": 1.32, "onset_above_band_gap_eV": 0.0, "onset_of_direct_absorption_at_10_per_μm_eV": 1.32, "direct_absorption_at_589_nm_per_μm": 2.1, "efficiency_of_an_ideal_solar_cell_0.5_μm_thick_by_direct_absorption_percent": 23.0}, "ground_state": {"method": "r²SCAN+U", "program": "dft", "energy_above_hull_meV_per_atom": 54, "magnetic_order": "antiferromagnetic"}, "notes_on_the_results": {"notes": ["Every transition is moved up by 0.46 eV, which makes the least direct gap 1.32 eV, as in HSE06. That is also its band gap.", "The transition across r²SCAN+U's least direct gap is weak: its Kane energy 2|p|²/m is 0.16 eV, as a mean over polarisations. No transition at that point up to 3.0 eV higher has a mean Kane energy of 1 eV. But absorption is strong just above that gap, so the transition across the least direct gap doesn't describe the edge.", "Some polarisation reaches 1 per μm at 1.32 eV, and at 1.84 eV all of them do, a spread of 0.52 eV. The first polarisation lies at 36° from b and the last at 56° from c, 89° apart. In between, the strongest absorption falls back to 0.56 per μm, at 1.61 eV.", "Up to 8 eV, the mean ε₂, smoothed by 0.1 eV, has 5 peaks, of which the lowest in energy and the most prominent are 0.95 at 1.9 eV, 0.52 at 3.7 eV, 2.5 at 4.9 eV and 2.0 at 6.7 eV.", "Light of 589 nm lies above the direct gap, so the index there is the real part of a complex one, which we haven't tested and which can change fast with the wavelength. The mean index rises by 0.0913 from 656 to 486 nm, for an Abbe number of 6.7, which doesn't count, since the crystal absorbs at or near those wavelengths.", "Sunlight (AM1.5G) offers 35.5 mA/cm² above the band gap of 1.32 eV, of which a film 500 nm thick on a mirror, with no reflection at its front, absorbs 24.7. With only the radiative loss of a perfect absorber with that gap, a film's efficiency would be 23.0%.", "The remaining notes are on the crystal's structure and ground state.", "The crystal's structure is within 0.1 Å of space group R3.", "The crystal's relaxation began in space group R3 with 36 atoms in the primitive cell, and didn't keep that symmetry."]}, "run_times": {"this_property": ["HSE06 single point with band energies, 2 runs (72 atoms, 8 k-points, bands at 6 k-points, spin-polarised): 5.5 to 5.6 min each on 32 vCPUs (AMD EPYC).", "PBEsol+U single point, 2 runs (72 atoms, 4 k-points, spin-polarised): 15 to 26 s each on 16 vCPUs (AMD EPYC).", "PBEsol+U search for the lowest filling of the orbitals (72 atoms, 4 k-points, spin-polarised, light settings): 3.8 min on 16 vCPUs (AMD EPYC).", "r²SCAN+U single point with independent-particle optics (72 atoms, 60 k-points, 30-point k-mesh for the optics, 507 bands, k·p interpolation between the k-points, spin-polarised): 13 min on 16 vCPUs (AMD EPYC).", "r²SCAN+U single point with independent-particle optics (72 atoms, 60 k-points, 1 k-point for the optics, 149 empty bands, spin-polarised): 53 min on 16 vCPUs (AMD EPYC).", "Together these used 25 vCPU-hours."]}}